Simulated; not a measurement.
{"formula": "C8H7KO2S", "space_group": "P2_1/c", "property": "point defect", "of": {"defect": "C vacancy", "site": ["C", "4e", 0.2933, 0.0852, 0.2587]}, "method": {"name": "r²SCAN+rVV10 supercell at one k-point, searched from several starting structures in PBEsol, corrected for its size, and set against HSE06's band edges", "program": "VASP 6.6.1, with our DFT code for the band edges and the permittivity, and pydefect 0.10.1 for the correction"}, "notes": ["Only the nearest neighbours are listed, so longer bonds may be left out.", "The remaining notes are on the crystal's structure and ground state.", "The gap in r²SCAN+rVV10 is typically 20 to 30% too narrow, by our tests."], "caution": "Some of these results are doubtful; see the notes after them.", "values": {"stable_charges": null, "transition_levels": null, "formation_energy_with_fermi_level_at_valence_band_top_eV": null, "formation_energy_with_fermi_level_in_mid_gap_eV": null}, "structure": {"cell": {"a": 14.976, "b": 6.944, "c": 8.187, "beta": 99.66}, "sites": [["K", "4e", 0.0609, 0.1117, 0.3023], ["H", "4e", 0.2411, 0.1126, 0.1519], ["H", "4e", 0.2604, 0.6414, 0.42], ["H", "4e", 0.3334, 0.5395, 0.7331], ["H", "4e", 0.3361, 0.2119, 0.2863], ["H", "4e", 0.4288, 0.6117, 0.4808], ["H", "4e", 0.4285, 0.0721, 0.4807], ["H", "4e", 0.5116, 0.504, 0.2582], ["C", "4e", 0.1495, 0.5791, 0.1306], ["C", "4e", 0.2508, 0.5606, 0.1667], ["C", "4e", 0.2933, 0.0852, 0.2587], ["C", "4e", 0.2983, 0.5967, 0.3246], ["C", "4e", 0.2979, 0.0017, 0.5421], ["C", "4e", 0.3923, 0.5782, 0.3583], ["C", "4e", 0.3918, 0.0221, 0.5756], ["C", "4e", 0.4385, 0.5195, 0.2335], ["O", "4e", 0.1034, 0.0613, 0.6615], ["O", "4e", 0.2465, 0.0426, 0.3929], ["S", "4e", 0.1057, 0.7093, 0.5422]], "relaxed_in": "r²SCAN+rVV10", "starting_structure": "a measured one from the Crystallography Open Database"}, "ground_state": {"method": "r²SCAN+rVV10", "program": "our DFT code", "energy_above_hull_meV_per_atom": 198, "magnetic_order": "none"}, "notes_on_the_results": {"notes": ["Charges from +2 to −2 were calculated, in a supercell of 152 atoms whose images lie 10.7 Å apart. There, at one mean-value k-point, away from Γ, VASP relaxed 19 defect structures with PBEsol, and then, with r²SCAN+rVV10, the best at each charge that the defect held. A relaxation stops, often at its first step in the second functional, once it is predicted to gain under 4 meV more in the first or 8 meV in the second, and that gain is counted. One that runs out of steps may have up to 50 meV left. The size correction (after Kumagai and Oba) uses a static permittivity of 3.7 to 4.2 by axis. Of three sites it is on the one that is lowest at a charge of 0, by 0.46 and 1.22 eV in PBEsol. Its other charges were started only there, and on another site its levels may differ. Of the eight sites that C has, only three were calculated.", "The band edges are HSE06's, by our DFT code, 4.3 eV apart. Aligned by the mean electrostatic potential, HSE06's valence-band top lies 0.44 eV below r²SCAN+rVV10's, and its conduction-band bottom 0.45 eV above r²SCAN+rVV10's, whose gap is 3.42 eV with the supercell's settings. Unless it is said below, a deep level stays put while those edges move, so its depth changes by that edge's shift.", "The defect's levels aren't settled, since at a charge of +2 and −2 a run didn't finish or didn't settle, and at a charge of −1 the whole cell rearranged.", "The study goes on without counting those runs of the defect, so none of the numbers below is settled. That leaves no calculated state at a charge of −1, though one there may be stable. It may lie far lower, so any formation energy below may be far too high, and any charge beyond those that were calculated is a guess. The states that are counted give no level in the gap.", "At a charge of 0, one H atom nearby moves 1.2 Å, into the empty site, and then has 1 O at 0.97 Å, while 2 other H atoms move 0.9 to 1.1 Å, and 4 atoms have between them formed 1 H–H bond of 0.74 Å and 1 H–O bond of 0.97 Å.", "Formation energy, not settled: 0.15 eV with the Fermi level in mid-gap (0.15 eV at the valence-band top and 0.15 eV at the conduction-band bottom), with a chemical potential, counted from the element at 0 K, of 0.00 eV for C, in equilibrium with elemental C and solid CH₄ from the Materials Project. By these energies the crystal can't form from H₂ and O₂ at 1000 K and 1 bar (−0.71 eV for H and −1.10 eV for O), so, of the growths that its competing phases allow, the one that needs the least of those gases is taken, whether or not it is the best. These energies put the crystal 198 meV per atom above its competing phases of other formulas, so it is taken as level with them, which narrows the chemical potentials' range or fixes them.", "At a charge of +2, −1 and −2 at least one starting structure didn't settle, or rearranged the whole cell, and is left out.", "These further numbers aren't settled. A state at a charge of −1 isn't counted, since the whole cell rearranged. If it is counted, then by r²SCAN+rVV10's own states, at +2, +1, 0, −1 and −2, the uncounted state at a charge of −1 misses being stable by 0.51 eV.", "The remaining notes are on the crystal's structure and ground state.", "Its volume ends 6% smaller than in the measured structure from which it began. The calculation leaves out thermal and zero-point expansion."], "on_the_method": {"known_error": "This sort of defect wasn't checked systematically, but donors' levels deeper than 0.1 eV were 0.4 eV from measured ones on average, and anion vacancies' 0.6 eV; formation energies were 0.5 eV off for Schottky and Frenkel pairs, nearly all in halides, and a like calculation of neutral oxygen vacancies was 0.8 eV off."}}, "run_times": {"this_property": ["Our DFT code, r²SCAN single point, 2 runs (76 atoms): 9 s (12 k-points) and 20 s (48 k-points) on 16 vCPUs (AMD EPYC).", "Our DFT code, r²SCAN single point with band energies, 4 runs (76 atoms): from 10 s (24 k-points, bands at 4 k-points) to 27 s (12 k-points, bands at 44 k-points) on 16 vCPUs, summing to 70 s.", "Our DFT code, HSE06 single point with band energies (76 atoms, 9 k-points, bands at 4 k-points): 2.1 min on 32 vCPUs (AMD EPYC).", "Our DFT code, r²SCAN DFPT Γ-point phonons, permittivity and Born charges with their ground state (76 atoms, 12 k-points, further k-points of its own for the field's response): 3.1 min on 16 vCPUs (AMD EPYC).", "pydefect, finite-size charge corrections, 18 runs: 2 to 3 s each on 4 vCPUs, summing to 46 s.", "Its runs, timed or not, include those on the perfect crystal, and any on an element, but not those behind its hull of competing phases."]}}